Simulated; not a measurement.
{"formula": "KNa2O(OH)", "space_group": "I4mm", "property": "point defect", "of": {"defect": "C on O's site", "site": ["O", "2a", 0, 0, 0.364]}, "method": {"name": "r²SCAN supercell at one k-point, searched from several starting structures in PBEsol, corrected for its size, and set against HSE06's band edges", "program": "VASP 6.6.1, with our DFT code for the band edges and the permittivity, and pydefect 0.10.1 for the correction", "known_error": "Twenty-four acceptors' levels were 0.26 eV from measured ones on average, and mostly too deep; formation energies were 0.5 eV off for Schottky and Frenkel pairs, nearly all in halides, and a like calculation of neutral oxygen vacancies was 0.8 eV off."}, "notes": ["H₂ and O₂ are taken as no richer than at 1000 K and 1 bar, and all else is at 0 K.", "Each charge's spin was chosen at a k-point that splits degenerate levels, and in PBEsol unless another came close there, so a higher one may be the true one. Only the nearest neighbours are listed, so longer bonds may be left out. HSE06 often makes so wide a gap too narrow, by a few tenths of an eV or, in the widest, by over 2 eV, so levels may lie further from one edge or both than is given, and one just inside the true gap may be missed. The edges' error also passes into the formation energies of charged states, and of those with a shallow or localised carrier.", "The remaining notes are on the crystal's structure and ground state.", "The gap in r²SCAN is typically 20 to 30% too narrow, by our tests."], "caution": "Some of these results are doubtful; see the notes after them.", "values": {"host_band_gap_eV": 3.84, "stable_charges": [2, 1, -1], "transition_levels": [{"charges": "+2/+1", "above_valence_band_eV": 1.16, "below_conduction_band_eV": 2.69}, {"charges": "+1/-1", "above_valence_band_eV": 2.96, "below_conduction_band_eV": 0.89}], "formation_energy_with_fermi_level_at_valence_band_top_eV": {"+2": 0.33, "+1": 1.49, "0": 4.73, "-1": 7.41, "-2": 11.35}, "formation_energy_with_fermi_level_in_mid_gap_eV": 3.41, "growth_for_these_energies": {"favours_the_defect": "most", "chemical_potentials_from_elements_at_0_K_eV": {"C": -0.65, "O": -3.61}, "in_equilibrium_with": ["the phases into which the crystal would decompose, in its place", "H₂ gas at 1000 K and 1 bar", "elemental K", "solid KOH from the Materials Project", "solid K₂CO₃ from the Materials Project"]}, "unpaired_electrons": {"+2": 0, "+1": 1, "-1": 1}, "capture_of_a_carrier": {"charge_before": -1, "captures": "hole", "zero_phonon_line_eV": 2.67, "relaxation_energy_eV": 0.98, "mean_phonon_energy_meV": 57, "huang_rhys_factor": 17.0, "classical_barrier_to_nonradiative_capture_eV": 0.74, "emission_peak_if_radiative_eV": 1.7, "emission_width_at_300_K_eV": 0.62}}, "structure": {"cell": {"a": 3.901, "c": 10.448}, "sites": [["K", "2a", 0, 0, 0], ["Na", "4b", 0, 0.5, 0.2416], ["O", "2a", 0, 0, 0.364], ["O", "2a", 0, 0, 0.6302], ["H", "2a", 0, 0, 0.4601]], "relaxed_in": "r²SCAN", "starting_structure": "a calculated one, made by putting other elements into a structure from the Materials Project or the Crystallography Open Database and relaxing it with the learned potential PET-OMat"}, "ground_state": {"method": "r²SCAN", "program": "our DFT code", "energy_above_hull_meV_per_atom": 41, "magnetic_order": "none"}, "notes_on_the_results": {"notes": ["Charges from +2 to −2 were calculated, in a supercell of 54 atoms whose images lie 9.8 Å apart. There, at one mean-value k-point, away from Γ, VASP relaxed 18 defect structures with PBEsol, and then, with r²SCAN, the best at each charge that the defect held. A relaxation stops, often at its first step in the second functional, once it is predicted to gain under 4 meV more in the first or 8 meV in the second, and that gain is counted. One that runs out of steps may have up to 50 meV left. The size correction (after Kumagai and Oba) uses a static permittivity of 8.2 to 14.2 by axis. Of two sites it is on the one that is lowest at a charge of −2, by 0.66 eV in PBEsol. Its other charges were started only there, and on another site its levels may differ.", "Aligned by the mean electrostatic potential, HSE06's valence-band top lies 0.73 eV below r²SCAN's, and its conduction-band bottom 0.13 eV above r²SCAN's, whose gap is 2.98 eV with the supercell's settings. Unless it is said below, a deep level stays put while those edges move, so its depth changes by that edge's shift.", "The level (+1/−1) takes more than one electron at once (negative U), and there the charge 0 lies 0.29 eV higher.", "At a charge of −1, with one unpaired electron and 72% of the atoms' spin on one C, it has 1 H at 1.12 Å, where O had 1 H at 1.00 Å. At a charge of +1, with one unpaired electron and 62% of the atoms' spin on one C, it has 1 H at 1.12 Å, where O had 1 H at 1.00 Å, and lies 1.1 Å off the site, and one H atom has moved 1.2 Å off its site. At a charge of +2, it has 1 H at 1.16 Å and 1 O at 1.28 Å, where O had 1 H at 1.00 Å, and lies 1.3 Å off the site, and one H atom has moved 1.3 Å off its site.", "These energies put the crystal 41 meV per atom above its competing phases of other formulas, so it is taken as level with them, which narrows the chemical potentials' range or fixes them.", "At a charge of −1 the defect can capture a hole from the valence-band top, which frees 2.67 eV. The atoms then move, by 2.3 amu^½ Å in mass-weighted distance, and give 0.98 eV to phonons, so the emission peaks at 1.70 eV. Of that relaxation, 0.64 eV is the correction for the cell's size, mostly for the ions' polarisation beyond it. The motion and its forces are only those within the cell. By the forces that set off that motion, the phonons' mean energy is 57 meV, and so the Huang–Rhys factor is 17. That makes the band 0.56 eV wide at half its height in the cold, and 0.62 eV at 300 K. The two states' parabolas cross 0.74 eV up, which is the classical barrier to capture without light. Any error in HSE06's gap passes into these energies. This capture is at the level (0/−1), 2.67 eV above the valence-band top and 1.17 eV below the conduction-band bottom. That isn't among the levels above, since the state at a charge of 0 misses being stable by 0.29 eV where it comes nearest. In that state, with two unpaired electrons and 78% of the atoms' spin on one C, it has 1 H at 1.14 Å, where O had 1 H at 1.00 Å. Stiff modes rule the phonons' mean energy, so the Huang–Rhys factor is a lower bound. The hole is taken from its band's edge, though by this method it first traps itself in this crystal, by 0.74 eV, which would lower the zero-phonon line by as much. In our tests in GaN, this method's emission peaks were 0.15 to 0.9 eV too low."]}, "run_times": {"this_property": ["Our DFT code, r²SCAN single point (6 atoms, 128 k-points): 5 s on 4 vCPUs (Intel Xeon).", "Our DFT code, HSE06 single point with band energies, 2 runs (6 atoms, 147 k-points): 2.6 min (bands at 2 k-points) and 2.7 min (bands at 1 k-point) on 16 vCPUs (Intel Xeon).", "Our DFT code, r²SCAN single point with band energies (6 atoms, 243 k-points, bands at 4 k-points): 5 s on 4 vCPUs (Intel Xeon).", "Our DFT code, r²SCAN DFPT Γ-point phonons, permittivity and Born charges with their ground state (6 atoms, 128 k-points, further k-points of its own for the field's response): 17 s on 4 vCPUs (Intel Xeon).", "pydefect, finite-size charge corrections, 18 runs: 2 to 4 s each on 4 vCPUs (AMD EPYC), summing to 45 s.", "Its runs, timed or not, include those on the perfect crystal, and any on an element, but not those behind its hull of competing phases."]}}